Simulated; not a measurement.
{"formula": "Sr3Ca3As4P2", "space_group": "P-62m", "property": "Pockels effect", "method": {"name": "r²SCAN perturbation theory for χ⁽²⁾, the Raman tensors and the Born charges, and r²SCAN+rVV10 finite displacements for the vibrations at Γ, in a clamped cell at 0 K and at low optical frequency", "program": "The DFT code, with our own scripts for combining those by Veithen, Gonze and Ghosez's formula", "known_error": "In our tests on three crystals whose gaps in r²SCAN are under 1.5 eV, CdSe's r was 0.9 times the measured one, GaAs's 1.4 times, and CuCl's had the wrong sign."}, "notes": ["r is in Voigt's notation, with x along a and z along c. Symmetry gives the entries that aren't listed, and all change sign in the inverted crystal.", "Each largest value is over all polarisations of the light and directions of the field. The field's sense, which isn't given, is the one that makes r positive, and its parts' signs follow that.", "A field E changes the refractive index n by −n³rE/2."], "caution": "The crystal's structure or ground state is in some doubt; see the notes after the results.", "structure": {"cell": {"a": 7.951, "c": 6.034}, "sites": [["Sr", "3f", 0.3527, 0, 0], ["Ca", "3g", 0.6948, 0, 0.5], ["As", "4h", "1/3", "2/3", 0.2945], ["P", "2e", 0, 0, 0.1931]], "relaxed_in": "r²SCAN+rVV10", "starting_structure": "a calculated one from the Open Quantum Materials Database"}, "values": {"largest_r_pm_per_V": 0.31, "largest_n3r_pm_per_V": 4.65, "largest_n3r_over_the_permittivity_along_the_field_pm_per_V": 0.48, "of_the_largest_r": {"light_polarised": "along a", "field": "along a", "electrons_part_pm_per_V": 0.48, "ions_part_pm_per_V": -0.17, "clamped_permittivity_along_the_field": 9.73, "vibrations_that_give_most": [{"frequency_cm-1": 198, "part_pm_per_V": -0.27, "kinetic_energy": "78% on Ca and 21% on As"}, {"frequency_cm-1": 143, "part_pm_per_V": -0.08, "kinetic_energy": "60% on Sr, 23% on Ca and 17% on As"}, {"frequency_cm-1": 180, "part_pm_per_V": 0.08, "kinetic_energy": "51% on Ca, 34% on As and 13% on Sr"}]}, "r_pm_per_V": {"r11": -0.31}, "electrons_parts_pm_per_V": {"r11": -0.48}, "ions_parts_pm_per_V": {"r11": 0.17}, "refractive_indices_for_light_polarised": {"across c": 2.477, "along c": 3.135}}, "ground_state": {"method": "r²SCAN+rVV10", "program": "dft", "energy_above_hull_meV_per_atom": 18, "magnetic_order": "none"}, "notes_on_the_results": {"notes": ["The electrons' response keeps r²SCAN's own gap, which is about 0.4 eV on its k-mesh, though a mesh can miss the band edges. The cell is clamped, as above its acoustic resonances, so the part that a piezoelectric strain adds is left out.", "The product n³r is largest for about the same light and field as r.", "The ratio of n³r to the clamped permittivity along the field is largest for about the same light and field as r.", "The remaining notes are on the crystal's structure and ground state.", "In r²SCAN+rVV10, a gap as narrow as this crystal's is often half the real one, or less."]}, "run_times": {"this_property": ["r²SCAN DFPT Raman tensors and χ⁽²⁾ with their ground state (12 atoms, 36 k-points, 392-point k-mesh for the density and further k-points of its own for the field's response): 19 min on 16 vCPUs (Intel Xeon).", "r²SCAN+rVV10 finite-difference Γ-point phonons with their ground state (12 atoms, 80 k-points): 61 s on 16 vCPUs (AMD EPYC).", "r²SCAN DFPT permittivity and Born charges with their ground state (12 atoms, 80 k-points, 175-point k-mesh for the density and further k-points of its own for the field's response): 1.9 min on 16 vCPUs (AMD EPYC).", "Together these used 5.9 vCPU-hours."]}}